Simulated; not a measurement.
{"formula": "C7H14ClNO6", "space_group": "P-1", "property": "Bader charges", "method": {"name": "r²SCAN+rVV10, with Bader's analysis of the density", "program": "our DFT code", "known_error": "In our tests on over 100 crystals, our DFT code's and VASP's mean charges of an element differed by 0.01 e in the median, and by about 0.3 e at most, in perchlorates, where our DFT code's match a calculation with all the electrons."}, "notes": ["Sites are numbered by element in the order of the structure's list, and are given only where an element's atoms differ by 0.05 e or more.", "A Bader charge is not an oxidation state: in a salt it's usually smaller, and in an alloy it also counts how the atoms share the space.", "Our own script averages the atoms' charges, and gives any maximum of the density on a bond between two like atoms of a non-metal or metalloid to those atoms.", "The remaining notes are on the crystal's structure and ground state.", "In a crystal of molecules, the gap in r²SCAN+rVV10 was typically 35 to 45% narrower than by G₀W₀ in our tests."], "structure": {"cell": {"a": 6.026, "b": 7.576, "c": 12.081, "alpha": 71.95, "beta": 85.87, "gamma": 84.57}, "sites": [["C", "2i", 0.0267, 0.0668, 0.2763], ["C", "2i", 0.1609, 0.8798, 0.2965], ["C", "2i", 0.1985, 0.3123, 0.9839], ["C", "2i", 0.2646, 0.1888, 0.102], ["C", "2i", 0.2652, 0.8511, 0.1837], ["C", "2i", 0.3303, 0.8479, 0.3909], ["C", "2i", 0.4747, 0.2409, 0.1404], ["H", "2i", 0.0431, 0.2736, 0.9602], ["H", "2i", 0.0765, 0.2599, 0.5774], ["H", "2i", 0.0849, 0.6015, 0.3561], ["H", "2i", 0.1791, 0.4563, 0.9844], ["H", "2i", 0.2262, 0.3645, 0.7218], ["H", "2i", 0.2216, 0.6671, 0.6785], ["H", "2i", 0.2447, 0.874, 0.4676], ["H", "2i", 0.331, 0.2999, 0.9201], ["H", "2i", 0.4024, 0.7044, 0.4131], ["H", "2i", 0.4485, 0.3816, 0.147], ["H", "2i", 0.392, 0.7647, 0.9248], ["H", "2i", 0.4616, 0.5779, 0.6606], ["H", "2i", 0.465, 0.9398, 0.3624], ["H", "2i", 0.4757, 0.8526, 0.7754], ["O", "2i", 0.0777, 0.2047, 0.1822], ["O", "2i", 0.1257, 0.9125, 0.6571], ["O", "2i", 0.1645, 0.2359, 0.7398], ["O", "2i", 0.2951, 1.0021, 0.0931], ["O", "2i", 0.312, 0.5492, 0.6949], ["O", "2i", 0.3115, 0.6982, 0.1745], ["N", "2i", 0, 0.7353, 0.3418], ["Cl", "2i", 0.2262, 0.3349, 0.4167]], "relaxed_in": "r²SCAN+rVV10", "starting_structure": "a measured one from the Crystallography Open Database"}, "values": {"mean_charges_e": {"C": 0.65, "H": 0.25, "O": -1.12, "N": -0.61, "Cl": -0.74}, "charges_of_unlike_sites_e": {"C1": 1.71, "C2": 0.31, "C3": 0.0, "C4": 0.87, "C5": 1.7, "C6": -0.04, "C7": -0.02, "H1": 0.05, "H2": 0.51, "H3": 0.51, "H4": 0.05, "H5": 0.67, "H6": 0.64, "H7": 0.09, "H8": 0.09, "H9": 0.08, "H10": 0.09, "H11": 0.05, "H12": 0.62, "H13": 0.08, "H14": 0.04, "O1": -1.14, "O2": -1.22, "O3": -0.78, "O4": -1.14, "O5": -1.25, "O6": -1.21}, "mean_basin_volumes_Å3": {"C": 7.1, "H": 4.7, "O": 16.2, "N": 9.0, "Cl": 33.7}}, "ground_state": {"method": "r²SCAN+rVV10", "program": "our DFT code", "energy_above_hull_meV_per_atom": 231, "magnetic_order": "none"}, "notes_on_the_results": {"notes": ["The remaining notes are on the crystal's structure and ground state.", "Its volume ends 5% smaller than in the measured structure from which it began. The calculation leaves out thermal and zero-point expansion."]}, "run_times": {"this_property": ["Our DFT code, r²SCAN+rVV10 single point with Bader charges (58 atoms, 84 k-points): 45 s on 16 vCPUs (Intel Xeon)."]}}